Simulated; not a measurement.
{"formula": "LaSi", "space_group": "Cmcm", "property": "magnetic moments under pressure", "method": {"name": "r²SCAN, from cells of slightly less and more volume with the shape and atoms relaxed, at 0 K", "program": "dft", "known_error": "In our tests of r²SCAN on three strongly magnetic metals, the net moment's fall with pressure was within 12% of the measured one in two of them, but three times too small in YFe₂, and in 29 crystals whose d ln m/d ln V was 1 or more, another meta-GGA found no magnetic order in half, and typically differed by a factor of two in the rest."}, "caution": "The crystal's structure or ground state is in some doubt; see the notes after the results.", "structure": {"cell": {"a": 4.609, "b": 13.468, "c": 6.65}, "sites": [["La", "4c", 0, 0.0517, 0.25], ["La", "4c", 0, 0.7754, 0.25], ["Si", "8f", 0, 0.4089, 0.0639]], "relaxed_in": "r²SCAN", "starting_structure": "a calculated one from the Materials Project"}, "values": {"log_moment_slope_with_log_volume": 7.28, "hydrostatic_bulk_modulus_GPa": 65.0}, "ground_state": {"method": "r²SCAN", "program": "dft", "energy_above_hull_meV_per_atom": 0, "magnetic_order": "ferromagnetic", "kind_of_order_is_decided_in_this_method": false}, "notes_on_the_results": {"notes": ["With 2% less and more volume (steps of 0.02 in ln V), and the shape and atoms relaxed, in the same magnetic order, the pressure changes by +1.34 and −1.26 GPa, which is a bulk modulus of 65.0 GPa. Each 1% of volume changes a by 0.29%, b by 0.50% and c by 0.21%.", "The integral of the spin density's size, which is 0.09 μB per atom, changes by −17.77% when squeezed and by +11.34% when stretched, so d ln m/d ln V is 7.28. The net moment changes by −0.027 and +0.017 μB per formula unit.", "The remaining notes are on the crystal's structure and ground state.", "DFT often gives a metal weak moments that the real one lacks, so this one's may not be real."]}, "run_times": {"this_property": ["r²SCAN relaxation in a fixed cell, 8 runs (8 atoms, 432 k-points, spin-polarised): from 39 s (3 steps) to 64 s (4 steps) on 16 vCPUs, summing to 6.5 min."]}}